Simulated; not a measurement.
{"formula": "Ca2ZnAl7", "space_group": "P-4m2", "property": "relaxed structure and formation energy", "method": {"name": "r²SCAN", "program": "dft", "known_error": "On alloys and other crystals with few anions or none in our tests, it missed measured formation enthalpies by 0.05 eV per atom and volumes by 1.5% on average. Its competing phases and elements may have used any of our builds. Put on one zero, their energies agreed within 0.13 meV per atom in nine of ten, but about one magnetic run in fifty ended in another state."}, "notes": ["A learned potential took the relaxation's first steps, and DFT finished it. No distortion of lower symmetry was looked for, except any that an order of spins or orbitals brings, so the crystal may be unstable against one.", "The hull is built from a list of measured and predicted phases of these elements, in the same method. Most of those were relaxed by a learned potential and then loosely by DFT, which in a few left the potential's cell as it was.", "The states at the Fermi level are averaged over about 0.1 eV.", "A label such as Al1 counts that element's sites, in the structure's order.", "The formation energy is relative to fcc Ca, hcp Zn and fcc Al."], "structure": {"cell": {"a": 4.274, "c": 11.253}, "sites": [["Ca", "2g", 0, 0.5, 0.245], ["Zn", "1a", 0, 0, 0], ["Al", "1b", 0.5, 0.5, 0], ["Al", "1c", 0.5, 0.5, 0.5], ["Al", "1d", 0, 0, 0.5], ["Al", "2g", 0, 0.5, 0.6399], ["Al", "2g", 0, 0.5, 0.8662]], "relaxed_in": "r²SCAN", "before_relaxation": {"source": "a calculated one from the Alexandria database", "space_group": "P-4m2", "cell": {"a": 4.292, "c": 11.319}, "sites": [["Ca", "2g", 0, 0.5, 0.2462], ["Zn", "1a", 0, 0, 0], ["Al", "1b", 0.5, 0.5, 0], ["Al", "1c", 0.5, 0.5, 0.5], ["Al", "1d", 0, 0, 0.5], ["Al", "2g", 0, 0.5, 0.6394], ["Al", "2g", 0, 0.5, 0.8654]]}}, "values": {"formation_energy_eV_per_atom": -0.239, "energy_above_hull_meV_per_atom": 29, "cohesive_energy_eV_per_atom": 3.32, "band_gap_eV": 0.0, "states_at_fermi_level_per_eV_per_atom": 0.22, "unenhanced_sommerfeld_coefficient_mJ_per_K2_per_mol_of_atoms": 0.52, "density_g_per_cm3": 2.7, "volume_Å3_per_atom": 20.56, "magnetic_order": "none", "dimensions_of_bonding": 3, "is_polar": false, "nearest_neighbours_Å": {"Al–Al": 2.55, "Zn–Al": 2.61, "Ca–Al": 3.27}, "neighbours": {"Ca": "14 Al at 3.27 to 3.58 Å and 2 Zn at 3.49 Å", "Zn": "8 Al (4 at 2.61 and 4 at 3.02 Å) and 4 Ca at 3.49 Å [distorted cuboctahedron]", "Al1": "4 Al at 2.61 Å, 4 Zn at 3.02 Å and 4 Ca at 3.49 Å [distorted cuboctahedron]", "Al2 and Al3": "8 Al (4 at 2.65 and 4 at 3.02 Å) and 4 Ca at 3.58 Å [distorted cuboctahedron]", "Al4": "5 Al (1 at 2.55 and 4 at 2.65 Å) and 4 Ca at 3.29 Å", "Al5": "3 Al (1 at 2.55 and 2 at 2.61 Å), 2 Zn at 2.61 Å and 4 Ca at 3.27 Å"}, "lowest_mixture_of_other_formulas": [{"formula": "CaZnAl3", "space_group": "I4mm", "share_of_atoms": 0.5, "formation_energy_eV_per_atom": -0.314, "structure_is_from": "OQMD"}, {"formula": "CaAl2", "space_group": "Fd-3m", "share_of_atoms": 0.3, "formation_energy_eV_per_atom": -0.363, "structure_is_from": "the Materials Project"}, {"formula": "Al", "share_of_atoms": 0.2}], "energy_above_that_mixture_meV_per_atom": 27}, "notes_on_the_results": {"notes": ["The crystal lies 29 meV per atom above another structure of this formula, one built by analogy with a form of Ca₂AuGa₇, in space group P4mm. That structure has a formation energy of −0.268 eV per atom and 20.3 Å³ per atom, and is listed with 10 atoms in its primitive cell. On its own mesh of k-points, that structure's gap is zero in r²SCAN.", "The relaxed crystal is itself among the listed phases, one from Alexandria.", "No moments survive from a start with parallel spins."]}, "run_times": {"relaxation_and_ground_state": ["The learned potential PET-MAD, first guess at the structure, which DFT may not use (10 atoms): 12 s on 4 vCPUs (Intel Xeon).", "r²SCAN single point, 3 runs (10 atoms): from 4 s (144 k-points, light settings) to 10 s (50 k-points, spin-polarised) on 4 vCPUs, summing to 23 s.", "r²SCAN single point (10 atoms, 144 k-points, spin-polarised, light settings): 6 s on 16 vCPUs (AMD EPYC).", "r²SCAN relaxation (10 atoms, 196 k-points, 6 steps): 8 s on 16 vCPUs (AMD EPYC).", "r²SCAN single point with band energies (10 atoms, 256 k-points, bands at 121 k-points): 21 s on 4 vCPUs (Intel Xeon 6975P-C).", "Together these used 7.5 vCPU-minutes."]}}